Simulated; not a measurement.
{"material": "amorphous SiO₂/largely crystalline HfO₂ with an oxide layer of 50% Eu and 50% Rb", "family": "dipole layers between amorphous silica and largely crystalline hafnia", "design": {"dopant": "Eu", "codopant": "Rb", "share": 50}, "added_cations_1e14_per_cm2": {"Eu": 3.63, "Rb": 3.63}, "method": "Learned potentials made this structure. NEP89 quenched the two films, and PET-MAD relaxed them, and then, with every mass set to 25 u, melted the middle of the stack at 5000 K, held it at 3200 K for 4.5 ps, cooled it to 1400 K in 9 ps and then to 100 K, and relaxed it. r²SCAN in VASP at 420 eV (PAW, Γ point, dipole correction) then relaxed it for up to 12 steps, towards 0.12 eV/Å. Atoms tagged 0 stayed where the potentials put them, and those tagged 2 moved as one body. A threshold shift is the vacuum step of a blank, which is the same stack with a layer of HfO₂, less this stack's. The learned potential is poor for open 4f shells, so it melted Y in place of Eu, and only the DFT relaxation tells the two apart. There Eu is trivalent, with its 4f electrons held in the core, so their levels are left out of the gap. Our DFT code has no PAW file of Eu, Gd or Yb with 4f in the core, so VASP calculated these cells. The undoped ones are our DFT code's.", "check_against_measurements": "This method missed its check: for six elements, differences between mean shifts were 0.32 V off, where 0.25 was allowed and predicting no change gives 0.44. That supports a large change's direction, and not its size. The other quantities are unchecked. No measured shift was compared for Eu. No measured shift was compared for Rb.", "limits": "There is no silicon channel, gate metal or fixed charge, and the layer was put at the interface by hand. The potentials have no explicit long-range electrostatics. PET-MAD's energies favour large dipoles more than r²SCAN's do, so it probably exaggerates differences between layers. The slab's free faces can set its gap. The melt's height is fixed by an assumed volume for each oxide, which the added thickness mostly repeats.", "note": "This is one small glass. Its step scatters from glass to glass by 0.6 to 1.2 V, depending on the layer, so only the mean of many is a prediction. A state's shares are of its weight inside VASP's PAW spheres, and another division would give other shares.", "zero_of_the_shifts": "The blank only adds HfO₂ to HfO₂, which should shift nothing, yet its vacuum step lies 0.26 ± 0.05 V from that of the stack with no layer, for an unknown cause. So the zero of these shifts is unsure by about that much, and those from the blank were mostly more negative than the measured ones.", "threshold_shift_of_all_cells_V": {"mean": -1.35, "standard_error": 0.097, "cells": 124, "mean_from_the_stack_with_no_layer": -1.085}, "r2SCAN": {"vacuum_step_hafnia_less_silica_eV": -0.246, "slab_gap_eV": 3.888, "highest_filled_state_shares": {"Si": 0.0, "O": 0.84, "Hf": 0.01, "Eu": 0.14, "Rb": 0.0}, "lowest_empty_state_shares": {"Si": 0.23, "O": 0.55, "Hf": 0.08, "Eu": 0.09, "Rb": 0.05}, "threshold_shift_V": -1.686, "largest_force_left_eV_per_angstrom": 0.109, "dopants": {"Eu": {"effective_coordination_number": 5.05, "oxygen_bond_angstrom": 2.294, "share_of_its_oxygens_on_Si": 0.25, "share_of_its_oxygens_on_Hf": 0.62}, "Rb": {"effective_coordination_number": 5.13, "oxygen_bond_angstrom": 2.976, "share_of_its_oxygens_on_Si": 0.5, "share_of_its_oxygens_on_Hf": 0.41}}, "Si_O_Si_bridges": 46, "oxygens_on_one_Si": 4, "O_O_bonds": 0}, "structure_from_the_learned_potentials": {"cell_angstrom": [10.5, 10.5, 30.0], "elements": "Si O O O O Si Si O O O Si O Si O O Si Si O Si Si O O O O O O O Si O O Si O O O O O O O Si O Si Si O O Si O Si O O O O Si O O O O Si O O O Si O O Si O O Si O O Si Si Si O Hf Hf O O O O O O O O Hf O Hf O O O O O Hf O Hf O Hf O O O O O Hf Hf O O Hf Hf O O O O O Hf Hf O O O O Hf Hf O O O O Hf Hf O O O O Hf Hf O O Hf Hf O Hf Hf O O O Hf O O O O Eu Eu Rb O Rb O Rb Rb O Eu Eu O O", "tags": "0000010110110111001010101011001011000011011001010110110111100001101001002212221211111122212121211221211122121112221111221221121112222221122122111111111111111111", "positions_angstrom": [[2.89, 8.423, 6.07], [7.888, 6.806, 6.418], [8.286, 2.009, 7.397], [9.665, 8.575, 5.922], [4.387, 8.602, 5.495], [7.815, 9.296, 11.388], [6.776, 9.222, 8.952], [4.232, 3.818, 9.817], [10.394, 3.803, 12.618], [8.072, 8.752, 8.088], [0.482, 7.278, 13.473], [0.053, 5.665, 10.736], [1.938, 3.24, 7.137], [6.922, 0.26, 9.501], [6.888, 6.385, 13.649], [9.049, 5.311, 10.208], [1.843, 8.073, 8.611], [3.144, 2.26, 6.658], [8.12, 6.761, 12.743], [1.388, 6.0, 6.612], [6.006, 2.269, 10.829], [4.971, 0.527, 5.905], [0.582, 8.33, 12.223], [1.742, 9.541, 5.713], [8.76, 3.754, 10.568], [8.966, 5.626, 8.606], [8.066, 6.153, 11.209], [9.081, 2.968, 11.989], [0.643, 9.047, 8.07], [0.4, 2.81, 6.833], [10.092, 0.532, 10.3], [2.182, 4.626, 6.374], [4.237, 1.579, 13.045], [7.936, 2.672, 13.021], [7.006, 9.18, 5.66], [5.868, 2.868, 6.349], [1.496, 6.551, 8.143], [10.315, 5.756, 6.314], [1.639, 9.153, 11.349], [6.762, 8.449, 10.384], [8.16, 8.385, 6.493], [6.112, 0.671, 10.842], [7.023, 0.079, 12.055], [10.125, 0.452, 6.442], [8.85, 5.644, 6.983], [1.005, 10.34, 10.509], [0.329, 9.528, 6.532], [2.234, 8.153, 10.186], [4.987, 1.571, 8.409], [2.754, 1.829, 10.811], [2.662, 9.973, 12.317], [9.874, 1.693, 7.414], [9.07, 9.78, 10.498], [4.643, 0.035, 10.888], [2.157, 7.042, 5.635], [8.235, 8.385, 12.592], [3.548, 0.803, 11.858], [2.198, 4.324, 11.277], [9.531, 6.494, 13.541], [5.635, 9.435, 7.825], [4.702, 1.822, 6.816], [6.578, 3.609, 8.711], [3.113, 8.473, 7.687], [0.856, 4.928, 11.946], [9.776, 1.56, 11.49], [1.97, 3.516, 8.722], [2.715, 3.303, 10.15], [10.328, 1.296, 8.899], [8.047, 4.34, 6.519], [5.418, 2.805, 9.424], [7.188, 3.207, 7.241], [5.518, 9.542, 6.211], [3.507, 2.072, 22.678], [0.006, 0.601, 24.071], [2.018, 7.373, 19.16], [7.002, 2.071, 22.682], [5.251, 4.559, 24.447], [5.257, 7.0, 24.498], [5.22, 0.897, 20.517], [5.258, 9.808, 24.444], [10.478, 8.466, 19.032], [5.703, 10.339, 15.028], [8.738, 8.609, 20.918], [3.573, 10.109, 20.28], [3.562, 8.745, 18.774], [0.017, 4.1, 20.243], [0.003, 4.599, 22.49], [0.001, 7.323, 22.685], [0.012, 9.85, 22.486], [0.307, 3.096, 18.546], [1.759, 9.806, 24.442], [5.328, 7.639, 18.877], [3.504, 4.6, 22.492], [3.291, 4.51, 20.267], [0.004, 2.074, 22.684], [7.213, 4.549, 20.386], [1.87, 8.671, 20.851], [3.504, 7.32, 22.688], [8.752, 4.559, 24.446], [8.531, 8.829, 15.768], [7.009, 7.319, 22.679], [1.726, 1.622, 18.374], [8.621, 7.34, 19.254], [1.772, 3.274, 20.923], [1.758, 1.747, 24.494], [3.507, 0.601, 24.069], [5.133, 2.192, 18.828], [8.75, 7.003, 24.505], [6.914, 3.463, 18.8], [7.158, 8.838, 18.827], [1.57, 0.6, 20.064], [3.51, 9.845, 22.487], [7.005, 5.853, 24.074], [8.753, 3.189, 22.973], [5.202, 3.676, 20.684], [5.267, 8.794, 20.718], [1.436, 5.595, 19.926], [1.621, 7.26, 17.304], [7.003, 0.603, 24.073], [8.754, 8.439, 22.97], [6.669, 0.858, 18.446], [1.752, 4.555, 24.446], [8.758, 9.812, 24.438], [3.874, 6.259, 19.409], [7.449, 2.96, 16.916], [1.754, 8.436, 22.97], [9.08, 6.89, 17.415], [0.942, 0.335, 17.134], [8.884, 0.568, 20.128], [5.252, 1.752, 24.5], [5.254, 3.191, 22.972], [5.257, 8.437, 22.971], [1.748, 6.998, 24.5], [7.005, 9.849, 22.489], [10.5, 5.851, 24.076], [7.032, 10.306, 20.245], [9.087, 5.576, 20.043], [1.755, 3.189, 22.97], [3.502, 5.851, 24.078], [8.741, 3.279, 20.912], [8.752, 1.752, 24.5], [7.006, 4.597, 22.491], [10.418, 9.919, 20.439], [7.916, 1.418, 15.772], [5.553, 2.619, 16.634], [3.641, 0.803, 18.497], [1.44, 5.99, 13.041], [6.136, 1.658, 14.249], [7.484, 6.754, 15.829], [4.725, 6.098, 11.785], [3.313, 3.302, 18.688], [9.956, 0.5, 14.234], [6.732, 6.343, 19.586], [0.379, 4.947, 16.257], [3.369, 9.245, 15.822], [5.791, 7.656, 16.941], [0.004, 8.651, 16.74], [6.978, 10.01, 16.641], [7.884, 4.615, 16.067], [0.862, 8.039, 14.786]]}, "structure_after_r2SCAN": {"cell_angstrom": [10.5, 10.5, 30.0], "elements": "Si O O O O Si Si O O O Si O Si O O Si Si O Si Si O O O O O O O Si O O Si O O O O O O O Si O Si Si O O Si O Si O O O O Si O O O O Si O O O Si O O Si O O Si O O Si Si Si O Hf Hf O O O O O O O O Hf O Hf O O O O O Hf O Hf O Hf O O O O O Hf Hf O O Hf Hf O O O O O Hf Hf O O O O Hf Hf O O O O Hf Hf O O O O Hf Hf O O Hf Hf O Hf Hf O O O Hf O O O O Eu Eu Rb O Rb O Rb Rb O Eu Eu O O", "tags": "0000010110110111001010101011001011000011011001010110110111100001101001002212221211111122212121211221211122121112221111221221121112222221122122111111111111111111", "positions_angstrom": [[2.89, 8.423, 6.07], [7.888, 6.806, 6.418], [8.286, 2.009, 7.397], [9.665, 8.575, 5.922], [4.387, 8.602, 5.495], [7.845, 9.238, 11.403], [6.776, 9.222, 8.952], [4.244, 3.798, 9.803], [10.398, 3.789, 12.61], [8.072, 8.752, 8.088], [0.671, 7.202, 13.478], [0.132, 5.59, 10.675], [1.938, 3.24, 7.137], [6.961, 0.261, 9.492], [7.108, 6.164, 13.726], [9.098, 5.29, 10.203], [1.843, 8.073, 8.611], [3.144, 2.26, 6.658], [8.246, 6.717, 12.788], [1.388, 6.0, 6.612], [6.03, 2.259, 10.83], [4.971, 0.527, 5.905], [0.664, 8.315, 12.274], [1.742, 9.541, 5.713], [8.758, 3.746, 10.58], [8.966, 5.626, 8.606], [8.187, 6.176, 11.229], [9.078, 2.948, 12.009], [0.643, 9.047, 8.07], [0.4, 2.81, 6.833], [10.097, 0.516, 10.307], [2.182, 4.626, 6.374], [4.328, 1.511, 13.079], [7.929, 2.663, 13.037], [7.006, 9.18, 5.66], [5.868, 2.868, 6.349], [1.496, 6.551, 8.143], [10.315, 5.756, 6.314], [1.682, 9.151, 11.356], [6.785, 8.436, 10.377], [8.16, 8.385, 6.493], [6.18, 0.664, 10.859], [7.092, 0.054, 12.056], [10.125, 0.452, 6.442], [8.85, 5.644, 6.983], [1.014, 10.343, 10.545], [0.329, 9.528, 6.532], [2.234, 8.158, 10.175], [4.987, 1.571, 8.409], [2.851, 1.759, 10.782], [2.716, 9.956, 12.312], [9.874, 1.693, 7.414], [9.104, 9.735, 10.518], [4.725, -0.003, 10.902], [2.157, 7.042, 5.635], [8.222, 8.34, 12.638], [3.633, 0.762, 11.874], [2.219, 4.18, 11.3], [9.687, 6.495, 13.546], [5.635, 9.435, 7.825], [4.702, 1.822, 6.816], [6.578, 3.609, 8.711], [3.113, 8.473, 7.687], [0.897, 4.858, 11.911], [9.764, 1.544, 11.489], [1.97, 3.516, 8.722], [2.745, 3.232, 10.128], [10.328, 1.296, 8.899], [8.047, 4.34, 6.519], [5.435, 2.789, 9.429], [7.188, 3.207, 7.241], [5.518, 9.542, 6.211], [4.059, 1.548, 22.752], [0.558, 0.078, 24.145], [2.541, 6.876, 19.223], [7.554, 1.548, 22.756], [5.804, 4.035, 24.522], [5.809, 6.476, 24.573], [5.785, 0.362, 20.641], [5.81, 9.285, 24.518], [11.023, 7.925, 19.165], [5.952, 9.96, 15.044], [9.275, 8.089, 21.002], [4.107, 9.578, 20.39], [4.094, 8.24, 18.87], [0.565, 3.633, 20.358], [0.555, 4.076, 22.565], [0.553, 6.799, 22.76], [0.564, 9.327, 22.561], [0.876, 2.638, 18.673], [2.311, 9.282, 24.516], [5.849, 7.122, 19.004], [4.056, 4.076, 22.566], [3.829, 4.031, 20.375], [0.556, 1.55, 22.759], [7.771, 4.04, 20.469], [2.423, 8.139, 20.933], [4.057, 6.797, 22.762], [9.304, 4.035, 24.52], [8.935, 8.384, 15.831], [7.561, 6.795, 22.753], [2.295, 1.175, 18.578], [9.131, 6.845, 19.352], [2.324, 2.773, 20.998], [2.311, 1.224, 24.568], [4.059, 0.078, 24.143], [5.678, 1.693, 19.045], [9.303, 6.48, 24.58], [7.398, 2.995, 18.875], [7.673, 8.34, 18.918], [2.119, 0.077, 20.215], [4.063, 9.322, 22.561], [7.557, 5.329, 24.149], [9.305, 2.665, 23.047], [5.744, 3.143, 20.789], [5.804, 8.264, 20.814], [1.988, 5.104, 20.017], [2.111, 6.8, 17.368], [7.556, 0.08, 24.147], [9.306, 7.915, 23.044], [7.209, 0.416, 18.534], [2.304, 4.032, 24.521], [9.311, 9.288, 24.512], [4.397, 5.752, 19.482], [7.909, 2.442, 16.996], [2.306, 7.913, 23.044], [9.572, 6.463, 17.501], [1.484, -0.085, 17.342], [9.432, 0.026, 20.206], [5.804, 1.228, 24.575], [5.806, 2.667, 23.047], [5.81, 7.913, 23.046], [2.3, 6.474, 24.574], [7.557, 9.325, 22.564], [11.052, 5.328, 24.15], [7.59, 9.784, 20.34], [9.618, 5.064, 20.083], [2.307, 2.666, 23.045], [4.054, 5.327, 24.152], [9.29, 2.786, 20.991], [9.305, 1.228, 24.574], [7.558, 4.073, 22.565], [10.975, 9.397, 20.538], [8.289, 0.954, 15.77], [6.018, 2.206, 16.651], [4.189, 0.317, 18.668], [1.562, 5.916, 12.957], [6.288, 1.403, 14.404], [7.953, 6.247, 15.915], [4.895, 5.433, 12.264], [3.887, 2.816, 18.813], [10.245, 0.158, 14.17], [7.267, 5.84, 19.694], [0.876, 4.471, 16.463], [3.786, 8.672, 15.932], [6.25, 7.167, 17.054], [0.451, 8.29, 16.853], [7.3, 9.542, 16.664], [8.458, 4.083, 16.187], [1.226, 7.853, 14.789]]}, "run_times": ["melt and quench of 2 cells with the learned potential PET-MAD, 64 runs (160 atoms): 1,997 to 6,272 s each on 4 vCPUs (AMD EPYC, Intel Xeon).", "r²SCAN relaxation in VASP, 124 runs (160 atoms): 859 to 5,820 s each on 16 vCPUs (AMD EPYC, Intel Xeon).", "HSE06 single point in VASP, 4 runs (160 atoms): 1,174 to 1,704 s each on 16 vCPUs (AMD EPYC).", "r²SCAN relaxation in VASP, with no result as it passed its time limit: 24,004 s on 16 vCPUs (AMD EPYC)."]}